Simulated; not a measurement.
{"series": "Guests making the same hops into vacancies of amorphous Ta₄₀W₃₅Si₂₅, in which only the guest changes", "guest": "Hf", "host": "amorphous Ta₄₀W₃₅Si₂₅", "what": "One Hf atom on a site of Ta or W, hopping into a vacancy of that site's element beside it. A real glass needn't diffuse by vacancies, which can close up, above all when it's warm.", "method": "Plane-wave PAW DFT in our DFT code, in neutral cells at the host's own lattice, with a Gaussian smearing of 0.1 eV and no vibrational terms. r²SCAN relaxed the atoms to about 0.025 eV/Å, and ran climbing-image elastic bands to 0.06, at the one k-point (¼, ¼, ¼) and without the program's default test that a top has only one unstable direction. Its energies are single points with a search for lower electronic states, on a shifted 2×2×2 mesh, with a smooth cutoff centred on 510 eV, and are extrapolated to no smearing. PBEsol and RPBE have the same structures, scaled to the host's volume in that functional, with no relaxation or search of their own, so a very low barrier can come out negative. They start from r²SCAN's state, or for a foreign guest from V to Ni afresh, with a moment on it.", "search": "The learned potential PET-MAD-S 1.6 tried 24 random vacancies, each with up to three of its nearest like atoms. 22 stayed open at both ends of a hop with a barrier, and each took its easiest such hop. r²SCAN ran 12 of them for the host's own atom, and these are among those that it confirmed. So they aren't a fair sample of all its sites, and probably favour that atom over a guest. A guest starts from that atom's band. The potential also relaxed three bowed paths for it, and r²SCAN ran the lowest that went another way, if that was about as low. Other neighbours' hops, and the vacancy's way back round the guest, weren't tried.", "definitions": "The substitution energy is that of exchanging a host atom for the guest, with both elements as reservoirs. It and the binding count from any lower state to which the host relaxed once its atom was put back (host_settled_by_eV). A vacancy's formation energy is against its own element too. The binding is positive where the guest makes the vacancy cheaper to form. The barrier is the path's top over its start. The activation over the host's own atom is the guest's barrier, less that atom's on the same hop and less the binding. An element's reference is its crystal, relaxed in each functional: hexagonal close-packed Hf; body-centred cubic Ta; body-centred cubic W. A rate is (kT/h) exp(−barrier/kT), with that prefactor assumed, for a guest that is already at the start. It ignores the hop back, and so is no rate of diffusion. Neighbours lie within 0.45 Å of the sum of the two covalent radii. Charges and volumes are Bader's, and are null where the program warned of unstable basins at or beside the guest, and for Be, whose charges proved erratic. Moments are Hirshfeld's, and in a host that is otherwise no magnet a small one on the cell alone may be an artefact. atoms_near lists those within 3.6 Å of the guest, by their x, y and z from it in Å. band is at the one k-point, and gives each image's distance of the guest from its start in Å, and its energy in eV. Of the other bands, an unfinished one was usually stopped as too high, so its top is no saddle, and one to no well ends under 0.05 eV below its top. band's_warnings are the program's own codes. estimated_change_at_a_relaxed_volume_eV comes from the pressures and the bulk modulus, and isn't included in any value.", "lab_check": "This sort of host hasn't been checked. In metallic glasses, changes between guests in the main method's mean activation over the host's own atom missed those in measured activation energies of diffusion by 105% of their size.", "known_errors": "Sites differ, and one guest's barriers in one host scatter by a median 60% of their mean. A missed path leaves a barrier too high. Twice as many bowed paths from another seed moved 48 barriers by a mean of 0.000 eV (0.0% of their mean size). Going from the one k-point to the mesh moved 1309 barriers of voids and vacancies by a mean of 0.05 eV (5% of their mean size), and a 3×3×3 mesh then moved 16 voids' barriers by a mean of 0.02 eV (1% of their mean size). VASP's r²SCAN, on the same structures, differed from 23 barriers by a mean of 0.005 eV (0.5% of their mean size). The test of a top's order left 13 voids' barriers unchanged, 12 of them in metallic glasses. Three more, in trial cells of nitrides, gave no comparison, as the repeat found a lower start. No larger cell was tried.", "the_host": {"cells": "3 periodic cells with no surface, chosen from four or five for a low energy and no strong Bragg peak, though so small a cell can be partly ordered or demixed. Learned potentials quenched them from the melt (NEP89, under 1 GPa, at about 4 and 60 K/ps). The learned PET-MAD-S 1.6 annealed each briefly and kept whichever of 570 or more local disturbances, swaps of unlike atoms among them, lowered it, and r²SCAN relaxed it to about zero stress. Such a glass can still settle further, and a deposited film can be more porous, less pure or crystalline.", "atoms_in_a_cell": {"Si": 25, "Ta": 40, "W": 35}, "in_r²SCAN_without_spin": {"density_g_cm3": 14.7, "one_cell's_rough_bulk_modulus_GPa": 240, "states_at_the_Fermi_level_per_eV_and_atom": 0.52, "mean_Bader_charges_e": {"Si": -0.92, "Ta": 0.78, "W": -0.23}}}, "over_the_hops": {"on_Ta_sites": {"substitution_energy_eV": {"count": 2, "mean": {"r²SCAN": -0.05, "PBEsol": -0.1, "RPBE": -0.03}, "r²SCAN's_range": [-0.11, 0.01], "r²SCAN's_standard_error": 0.06, "methods'_agreement_beyond_0.05_eV": {"on_each_member's_sign": {"agree": 1, "disagree": 0, "too_close_to_tell": 1}, "on_each_pair's_order": {"agree": 1, "disagree": 0}}}, "binding_to_the_vacancy_eV": {"count": 2, "mean": {"r²SCAN": 0.32, "PBEsol": 0.31, "RPBE": 0.31}, "r²SCAN's_range": [0.3, 0.34], "r²SCAN's_standard_error": 0.02, "methods'_agreement_beyond_0.05_eV": {"on_each_member's_sign": {"agree": 2, "disagree": 0}, "on_each_pair's_order": {"agree": 0, "disagree": 0, "too_close_to_tell": 1}}}, "barrier_eV": {"count": 2, "mean": {"r²SCAN": 0.61, "PBEsol": 0.57, "RPBE": 0.53}, "r²SCAN's_range": [0.17, 1.06], "r²SCAN's_standard_error": 0.45, "methods'_agreement_beyond_0.05_eV": {"on_each_member's_sign": {"agree": 2, "disagree": 0}, "on_each_pair's_order": {"agree": 1, "disagree": 0}}}, "activation_over_the_host's_own_atom_eV": {"count": 2, "mean": {"r²SCAN": -0.65, "PBEsol": -0.61, "RPBE": -0.61}, "r²SCAN's_range": [-0.7, -0.61], "r²SCAN's_standard_error": 0.05, "methods'_agreement_beyond_0.05_eV": {"on_each_member's_sign": {"agree": 2, "disagree": 0}, "on_each_pair's_order": {"agree": 1, "disagree": 0}}}}, "on_W_sites": {"substitution_energy_eV": {"count": 2, "mean": {"r²SCAN": -0.21, "PBEsol": -0.19, "RPBE": -0.15}, "r²SCAN's_range": [-0.33, -0.09], "r²SCAN's_standard_error": 0.12, "methods'_agreement_beyond_0.05_eV": {"on_each_member's_sign": {"agree": 1, "disagree": 0, "too_close_to_tell": 1}, "on_each_pair's_order": {"agree": 1, "disagree": 0}}}, "binding_to_the_vacancy_eV": {"count": 1, "mean": {"r²SCAN": -0.27, "PBEsol": -0.27, "RPBE": -0.25}, "methods'_agreement_beyond_0.05_eV": {"on_each_member's_sign": {"agree": 1, "disagree": 0}}}, "barrier_eV": {"count": 1, "mean": {"r²SCAN": 1.89, "PBEsol": 1.84, "RPBE": 1.78}, "methods'_agreement_beyond_0.05_eV": {"on_each_member's_sign": {"agree": 1, "disagree": 0}}}, "activation_over_the_host's_own_atom_eV": {"count": 1, "mean": {"r²SCAN": -0.61, "PBEsol": -0.62, "RPBE": -0.56}, "methods'_agreement_beyond_0.05_eV": {"on_each_member's_sign": {"agree": 1, "disagree": 0}}}}}, "hops": [{"hop": 1, "cell": 1, "between_sites_of": "Ta", "barrier_eV": {"r²SCAN": 0.17, "PBEsol": 0.14, "RPBE": 0.14}, "end_over_start_eV": {"r²SCAN": -1.16, "PBEsol": -1.08, "RPBE": -1.13}, "substitution_energy_eV": {"r²SCAN": 0.01, "PBEsol": -0.05, "RPBE": 0.03}, "binding_to_the_vacancy_eV": {"r²SCAN": 0.3, "PBEsol": 0.31, "RPBE": 0.3}, "activation_over_the_host's_own_atom_eV": {"r²SCAN": -0.61, "PBEsol": -0.58, "RPBE": -0.57}, "barrier_of_the_host's_own_atom_eV": {"r²SCAN": 0.47, "PBEsol": 0.41, "RPBE": 0.42}, "vacancy's_formation_energy_with_no_guest_eV": {"r²SCAN": 3.08, "PBEsol": 3.1, "RPBE": 2.87}, "log10_of_the_hop's_rate_per_s": {"100 °C": {"r²SCAN": 10.6, "PBEsol": 11.0, "RPBE": 11.0, "spread": 0.4}, "400 °C": {"r²SCAN": 11.9, "PBEsol": 12.1, "RPBE": 12.1, "spread": 0.2}}, "in_r²SCAN": {"with_no_vacancy": {"distance_from_the_site_Å": 0.1, "neighbours": {"Si": {"count": 4, "shortest_Å": 2.52, "mean_Å": 2.82}, "Ta": {"count": 6, "shortest_Å": 2.93, "mean_Å": 3.1}, "W": {"count": 4, "shortest_Å": 2.84, "mean_Å": 3.02}}, "charge_e": 1.25, "volume_Å³": 13.6, "moment_μB": 0.0}, "at_the_start": {"neighbours": {"Si": {"count": 4, "shortest_Å": 2.59, "mean_Å": 2.73}, "Ta": {"count": 5, "shortest_Å": 2.91, "mean_Å": 3.2}, "W": {"count": 4, "shortest_Å": 2.9, "mean_Å": 3.05}}, "charge_e": 1.36, "volume_Å³": 14.2, "moment_μB": 0.0, "atoms_near": "Si -1.93 0.94 1.45; Si 2.62 0.29 -0.56; Si -1.18 0.47 -2.52; Si 0.26 -1.76 2.20; W -2.79 -0.09 -0.78; Ta 1.74 -2.33 0.00; W 1.12 1.40 -2.35; W 1.63 2.48 0.03; Ta -1.88 -2.32 0.52; Ta 2.33 0.03 1.99; Ta -1.22 2.81 -0.83; W -0.11 0.65 3.31"}, "at_the_top": {"neighbours": {"Si": {"count": 5, "shortest_Å": 2.68, "mean_Å": 2.9}, "Ta": {"count": 4, "shortest_Å": 2.82, "mean_Å": 3.12}, "W": {"count": 3, "shortest_Å": 2.78, "mean_Å": 2.95}}, "charge_e": 1.36, "volume_Å³": 14.9, "moment_μB": 0.0, "atoms_near": "Si 2.61 0.59 -0.02; Si -1.32 1.07 -2.15; W 1.12 1.75 -1.85; Si -1.78 1.08 1.89; Ta 1.78 -2.10 0.64; W -2.80 0.25 -0.32; Ta -1.93 -1.93 1.15; Si 0.24 -1.38 2.73; Si -0.31 -3.10 -0.67; W 1.62 2.76 0.58; Ta -1.20 3.07 -0.26; Ta 2.27 0.36 2.52"}, "moving_most_across_the_top": "the guest", "at_the_end": {"neighbours": {"Si": {"count": 3, "shortest_Å": 2.69, "mean_Å": 2.81}, "Ta": {"count": 5, "shortest_Å": 3.12, "mean_Å": 3.24}, "W": {"count": 7, "shortest_Å": 2.95, "mean_Å": 3.23}}, "charge_e": 1.45, "volume_Å³": 14.6, "moment_μB": 0.0}, "jump_Å": 2.53, "neighbours_left_behind": 7, "other_atoms_that_moved_over_1_Å": [], "band": [[0.0, 0.0], [0.3, 0.07], [0.6, 0.14], [1.1, 0.0], [1.6, -0.18], [2.2, -0.81], [2.5, -1.09]], "moved_with_spin": false, "rise_in_the_cell's_pressure_from_start_to_top_GPa": 0.02, "estimated_change_at_a_relaxed_volume_eV": {"barrier": 0.0}}}, {"hop": 2, "cell": 1, "between_sites_of": "W", "no_barrier": "From both sites the guest relaxed to within 1 Å of one place, so it makes no hop between them.", "no_binding": "The guest's places with and without the vacancy are 2.2 Å apart, so the difference between two sites would count as binding.", "doubts": ["At the start, the guest lies over 1 Å from its place in the hop of the host's own atom."], "substitution_energy_eV": {"r²SCAN": -0.33, "PBEsol": -0.29, "RPBE": -0.26}, "barrier_of_the_host's_own_atom_eV": {"r²SCAN": 0.33, "PBEsol": 0.24, "RPBE": 0.26}, "vacancy's_formation_energy_with_no_guest_eV": {"r²SCAN": 2.27, "PBEsol": 2.39, "RPBE": 2.11}, "in_r²SCAN": {"with_no_vacancy": {"distance_from_the_site_Å": 0.2, "neighbours": {"Si": {"count": 3, "shortest_Å": 2.44, "mean_Å": 2.63}, "Ta": {"count": 8, "shortest_Å": 2.76, "mean_Å": 3.28}, "W": {"count": 5, "shortest_Å": 2.78, "mean_Å": 3.21}}, "charge_e": 1.19, "volume_Å³": 13.8, "moment_μB": 0.0}, "at_the_start": {"neighbours": {"Si": {"count": 3, "shortest_Å": 2.82, "mean_Å": 2.99}, "Ta": {"count": 8, "shortest_Å": 2.87, "mean_Å": 3.27}, "W": {"count": 4, "shortest_Å": 2.82, "mean_Å": 3.05}}, "charge_e": 1.23, "volume_Å³": 14.8, "moment_μB": 0.0, "atoms_near": "W 2.01 1.86 0.63; Si -0.86 -2.68 0.20; W -1.19 -0.99 2.36; Ta -0.29 1.59 2.37; W 1.85 -0.16 -2.29; Ta -0.96 -0.84 -2.69; Si -2.20 1.36 -1.50; Ta -2.80 -1.20 -0.39; Ta 1.73 -2.56 -0.53; Ta 2.04 -0.40 2.35; Si -0.18 3.17 0.12; Ta 0.24 2.37 -2.45"}}}, {"hop": 3, "cell": 2, "between_sites_of": "W", "barrier_eV": {"r²SCAN": 1.89, "PBEsol": 1.84, "RPBE": 1.78}, "end_over_start_eV": {"r²SCAN": 1.13, "PBEsol": 1.17, "RPBE": 1.08}, "substitution_energy_eV": {"r²SCAN": -0.09, "PBEsol": -0.09, "RPBE": -0.04}, "binding_to_the_vacancy_eV": {"r²SCAN": -0.27, "PBEsol": -0.27, "RPBE": -0.25}, "activation_over_the_host's_own_atom_eV": {"r²SCAN": -0.61, "PBEsol": -0.62, "RPBE": -0.56}, "barrier_of_the_host's_own_atom_eV": {"r²SCAN": 2.77, "PBEsol": 2.74, "RPBE": 2.59}, "vacancy's_formation_energy_with_no_guest_eV": {"r²SCAN": 1.08, "PBEsol": 1.14, "RPBE": 1.03}, "log10_of_the_hop's_rate_per_s": {"100 °C": {"r²SCAN": -12.7, "PBEsol": -12.0, "RPBE": -11.1, "spread": 1.6}, "400 °C": {"r²SCAN": -1.0, "PBEsol": -0.6, "RPBE": -0.1, "spread": 0.9}}, "in_r²SCAN": {"with_no_vacancy": {"distance_from_the_site_Å": 0.1, "neighbours": {"Si": {"count": 3, "shortest_Å": 2.72, "mean_Å": 2.84}, "Ta": {"count": 6, "shortest_Å": 2.77, "mean_Å": 2.99}, "W": {"count": 4, "shortest_Å": 2.66, "mean_Å": 2.88}}, "charge_e": 1.13, "volume_Å³": 13.7, "moment_μB": 0.0}, "at_the_start": {"neighbours": {"Si": {"count": 3, "shortest_Å": 2.66, "mean_Å": 2.8}, "Ta": {"count": 6, "shortest_Å": 2.8, "mean_Å": 2.99}, "W": {"count": 3, "shortest_Å": 2.63, "mean_Å": 2.8}}, "charge_e": 1.03, "volume_Å³": 14.3, "moment_μB": 0.0, "atoms_near": "W 1.85 0.59 1.77; Si -0.66 -2.58 0.02; Si 2.68 0.28 -0.69; Ta -1.63 0.23 -2.26; W -2.04 1.98 0.18; W -0.71 0.89 2.68; Ta -2.54 -0.94 1.11; Si 0.30 2.72 1.12; Ta 2.00 -2.17 0.37; Ta 0.44 2.58 -1.47; Ta 1.27 -0.06 -2.79; Ta 0.00 -1.93 2.50"}, "at_the_top": {"neighbours": {"Si": {"count": 3, "shortest_Å": 2.56, "mean_Å": 2.94}, "Ta": {"count": 7, "shortest_Å": 2.67, "mean_Å": 3.03}, "W": {"count": 1, "shortest_Å": 2.86, "mean_Å": 2.86}}, "charge_e": 0.86, "volume_Å³": 16.2, "moment_μB": 0.0, "atoms_near": "Si -0.85 -1.20 2.09; Ta 1.43 1.81 -1.35; Ta -1.85 1.93 -0.34; W 2.19 -1.12 -1.46; Ta 0.29 -2.89 0.02; Ta 1.96 -0.61 2.17; Si -1.59 -1.88 -1.69; Ta -0.44 0.66 -2.97; Ta -2.92 -1.10 0.36; Si 2.50 1.87 0.97"}, "moving_most_across_the_top": "the guest", "at_the_end": {"neighbours": {"Si": {"count": 3, "shortest_Å": 2.56, "mean_Å": 2.67}, "Ta": {"count": 6, "shortest_Å": 2.78, "mean_Å": 2.93}, "W": {"count": 2, "shortest_Å": 2.76, "mean_Å": 2.94}}, "charge_e": 0.92, "volume_Å³": 14.7, "moment_μB": 0.0}, "jump_Å": 3.15, "neighbours_left_behind": 8, "other_atoms_that_moved_over_1_Å": [], "band": [[0.0, 0.0], [0.2, 0.17], [0.6, 0.6], [0.9, 0.92], [1.5, 1.24], [1.9, 1.65], [2.3, 1.93], [2.8, 1.68], [3.0, 1.46], [3.1, 1.18]], "moved_with_spin": false, "rise_in_the_cell's_pressure_from_start_to_top_GPa": 0.15, "estimated_change_at_a_relaxed_volume_eV": {"barrier": 0.0}}}, {"hop": 4, "cell": 3, "between_sites_of": "Ta", "barrier_eV": {"r²SCAN": 1.06, "PBEsol": 1.0, "RPBE": 0.92}, "end_over_start_eV": {"r²SCAN": -0.06, "PBEsol": 0.0, "RPBE": -0.11}, "substitution_energy_eV": {"r²SCAN": -0.11, "PBEsol": -0.15, "RPBE": -0.08}, "binding_to_the_vacancy_eV": {"r²SCAN": 0.34, "PBEsol": 0.32, "RPBE": 0.32}, "activation_over_the_host's_own_atom_eV": {"r²SCAN": -0.7, "PBEsol": -0.65, "RPBE": -0.65}, "barrier_of_the_host's_own_atom_eV": {"r²SCAN": 1.41, "PBEsol": 1.34, "RPBE": 1.25}, "vacancy's_formation_energy_with_no_guest_eV": {"r²SCAN": 2.66, "PBEsol": 2.61, "RPBE": 2.42}, "log10_of_the_hop's_rate_per_s": {"100 °C": {"r²SCAN": -1.4, "PBEsol": -0.7, "RPBE": 0.5, "spread": 1.9}, "400 °C": {"r²SCAN": 5.2, "PBEsol": 5.6, "RPBE": 6.3, "spread": 1.1}}, "in_r²SCAN": {"with_no_vacancy": {"distance_from_the_site_Å": 0.1, "neighbours": {"Si": {"count": 5, "shortest_Å": 2.65, "mean_Å": 2.77}, "Ta": {"count": 5, "shortest_Å": 2.76, "mean_Å": 3.09}, "W": {"count": 5, "shortest_Å": 2.87, "mean_Å": 3.02}}, "charge_e": 1.34, "volume_Å³": 12.8, "moment_μB": 0.0}, "at_the_start": {"neighbours": {"Si": {"count": 5, "shortest_Å": 2.66, "mean_Å": 2.77}, "Ta": {"count": 4, "shortest_Å": 2.79, "mean_Å": 3.21}, "W": {"count": 5, "shortest_Å": 2.85, "mean_Å": 3.06}}, "charge_e": 1.44, "volume_Å³": 13.6, "moment_μB": 0.0, "atoms_near": "Si -0.47 1.85 1.85; Si 1.73 0.60 1.94; Si 0.77 -2.56 -0.27; Si -2.59 -0.90 -0.30; Ta -1.67 0.72 -2.12; W 0.79 -1.07 -2.52; W -1.98 -0.20 2.27; W 0.74 -1.89 2.29; Si -0.85 2.86 -0.77; W 1.46 2.73 0.54; Ta 1.08 1.94 -2.23; W -2.71 1.69 0.41; Ta -1.35 -2.43 -1.92; Ta -1.73 -2.76 1.33"}, "at_the_top": {"neighbours": {"Si": {"count": 3, "shortest_Å": 2.57, "mean_Å": 2.76}, "Ta": {"count": 3, "shortest_Å": 3.0, "mean_Å": 3.37}, "W": {"count": 6, "shortest_Å": 2.7, "mean_Å": 3.12}}, "charge_e": 1.42, "volume_Å³": 14.9, "moment_μB": 0.0, "atoms_near": "Si 0.61 0.79 2.37; Si -0.39 -2.62 -0.10; W -0.41 -0.98 -2.48; W 0.46 2.82 0.76; Ta 0.01 2.11 -2.14; Si -1.52 1.83 1.93; W -0.33 -1.85 2.46; W 2.69 1.66 -0.51; Ta -2.59 0.70 -1.82; W 2.09 0.01 -2.49; Si -1.86 2.89 -0.55; W 1.99 -2.47 -1.49"}, "moving_most_across_the_top": "the guest", "at_the_end": {"neighbours": {"Si": {"count": 3, "shortest_Å": 2.55, "mean_Å": 2.68}, "Ta": {"count": 2, "shortest_Å": 3.32, "mean_Å": 3.56}, "W": {"count": 9, "shortest_Å": 2.74, "mean_Å": 3.06}}, "charge_e": 1.45, "volume_Å³": 13.8, "moment_μB": 0.0}, "jump_Å": 2.23, "neighbours_left_behind": 8, "other_atoms_that_moved_over_1_Å": [], "band": [[0.0, 0.0], [0.1, 0.06], [0.5, 0.62], [1.1, 1.05], [1.7, 0.57], [2.2, 0.03], [2.2, -0.02]], "moved_with_spin": false, "rise_in_the_cell's_pressure_from_start_to_top_GPa": 0.24, "estimated_change_at_a_relaxed_volume_eV": {"barrier": 0.01}}}], "run_times": ["r²SCAN relaxations and elastic bands in our DFT code, for a hop into a vacancy, 6 runs (99 atoms): 19 to 39 s each on one H100.", "searches for lower electronic states, and single points in r²SCAN, PBEsol and RPBE, in our DFT code, 6 runs (99 to 100 atoms): 38 to 137 s each on one H200.", "a search for paths on the learned potential PET-MAD-S 1.6, 4 runs (99 atoms): 45 to 796 s each on 4 vCPUs (AMD EPYC, Intel Xeon).", "searches for lower electronic states, and single points in r²SCAN, PBEsol and RPBE, in our DFT code, 9 runs (99 to 100 atoms): 43 to 132 s each on one H100.", "r²SCAN relaxations in our DFT code, of a guest on the host's site, 4 runs (100 atoms): 188 to 294 s each on 8 vCPUs (AMD EPYC 9755).", "r²SCAN relaxations and elastic bands in our DFT code, for a hop into a vacancy, 2 runs (99 atoms): 36 to 38 s each on one H200.", "r²SCAN relaxation of an element's crystal in our DFT code, 3 runs (1 to 2 atoms): 9 to 15 s each on 8 vCPUs (AMD EPYC).", "PBEsol relaxation of an element's crystal in our DFT code, 3 runs (1 to 2 atoms): 7 to 10 s each on 8 vCPUs (AMD EPYC).", "RPBE relaxation of an element's crystal in our DFT code, 3 runs (1 to 2 atoms): 8 to 11 s each on 8 vCPUs (AMD EPYC)."]}